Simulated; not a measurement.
{"property": "hyperfine couplings of a paramagnetic defect, as ESR and ENDOR would see them", "host": "silicon", "formula": "Si", "defect": "Au on a site of Si", "symbol": "Au_Si", "charge": 1, "spin_S": "1", "method": "Every coupling is calculated by DFT, and not measured, in the plane-wave PAW program VASP 6.6.1 (a patched build), with the tensors as in Szász, Hornos, Marsman and Gali (Phys. Rev. B 88, 075202). Each is under its method's name: the screened hybrid HSE06; DD-PBE0, an unscreened hybrid with a share of 1/ε∞ = 0.089 of exact exchange (with ε∞ from HSE06 in our DFT code); the meta-GGA r²SCAN; or the GGA PBEsol. With less exact exchange a trapped carrier tends to spread further. The cell has 216 sites, on r²SCAN's lattice from our DFT code, with the Γ point alone, a cutoff of 400 eV and the PAW files Au and Si_GW. The starting structure and the spin came from an earlier search over sites, shapes and spins, in r²SCAN and HSE06 in our DFT code. HSE06 relaxed it at that spin, aiming at forces under 0.05 eV/Å. Each method was then made self-consistent at that one structure and spin, from HSE06's orbitals. To show the one k-point's error, which is probably smaller in the hybrids, PBEsol was also run on a 2×2×2 Monkhorst–Pack mesh. The contact term includes VASP's perturbative term for the core's polarisation at Au, which VASP finds with a GGA's potential in every method. It leaves out the frozen core's polarisation at Si. No quadrupole coupling is given for Au, as the field gradient there depends too much on the PAW file or on spin–orbit coupling. No zero-field splitting is given, since this method can't give one for spins on heavier atoms or on separate anions. The calculation is scalar-relativistic, with no spin–orbit coupling, and so has no g shift and no orbital term. It has no vibrations either. Nuclear spins, moments and abundances are from EasySpin's table, after Stone (IAEA INDC(NDS)-0658 and 0650).", "lab_check": "For transition-metal guests' own nuclei, the method missed its check against 28 measured couplings: HSE06's median error in a coupling's size was 39%, with 8 within 30%. DD-PBE0's was 39%, r²SCAN's 51% and PBEsol's 48%. Even the 16 d³ and d⁵ ions of V to Fe, which have little orbital moment, were all too small in size in HSE06, by 30 to 57%. The 5 d⁷ and d⁸ ions of Co, Ni and Cu, whose orbital term is left out, were all too large, by 15 to 216%. For nuclei other than transition-metal guests' own, the method passed its check against 73 measured couplings of 45 centres: HSE06's median error in a coupling's size was 7%, with 65 within 30%. DD-PBE0's was 7%, r²SCAN's 10% and PBEsol's 19%. HSE06's median error in 16 measured quadrupole couplings' sizes was 8%, and 58 of 71 centres had the point group of their source's model. Signs weren't checked, and many of the measured values were read from abstracts or from others' tables. Another 8 measured centres have no finished calculation.", "known_error": "In tests in HSE06 on a few centres, the largest coupling of the atom with the most spin changed by up to 7% in a cell twice as large (5 centres, in SiC, AlN, Si₃N₄ and HfO₂), by up to 3% with a higher cutoff and finer grids (9 centres), and by under 1% when relaxed further (10). In the first two of those tests, weaker couplings changed by up to 11% and 6%. All of those were at the Γ point. For five more centres in smaller cells of InGaZnO₄, In₂O₃ and ZnO, three of them at a mean-value point, the higher cutoff and finer grids changed none by over 4%. In narrower gaps the spin reaches further, and the errors are larger: for Se⁺ in Si, in PBEsol, 512 sites on a mesh changed the nearest Si's coupling by about 20%, and a weaker one by over a factor of two. Each PAW file was tested on a few small radicals or free ions, against all-electron X2C in PySCF in the same functional, with the coupling's operator by our own code. Each isotope below has VASP's error in a for the worst test with s-like spin, and for the worst with pure p or d spin, whose a comes from polarisation alone, where there was such a test. Those errors are percentages of the all-electron HSE06 value, and a positive one lies on the side away from zero. With p or d spin, much of r²SCAN's and PBEsol's difference from HSE06 in a is this error in the core's treatment, so b and the atoms' spins compare the functionals more fairly. The field gradients weren't tested in that way. Quadrupole couplings of B, Zn, Ga, Ge and In may be somewhat off. Searching 61 defects again, with three times the random moves, found a lower state at 7 of their 183 stable charges (4%).", "definitions": "Couplings are for H = S·A·I, with the state's whole spin S, and include the sign of the isotope's magnetic moment. The isotropic part a is the contact term. The axial part b is half of the dipolar principal value of largest size, so an axial tensor has a + 2b along its axis and a − b across it. At g = 2, 28.0 MHz splits a line by 1 mT. Vzz is the electric field gradient's principal value of largest size, and η is |Vxx − Vyy|/|Vzz|. In the methods other than HSE06, b and Vzz are from the principal values whose axes lie nearest to HSE06's. An atom's spin is the net spin, in electrons, of all the space that is nearer to it than to any other atom, so a vacancy's is shared among its neighbours. The parts by angular momentum are those within its PAW sphere, which misses much of a diffuse orbital and can take in some of a neighbour's. Places are in Å from the defect's middle. They and the axes are in the Cartesian frame of the primitive cell below. A small v is a vacancy.", "notes": ["Another state, with S = 0, was relaxed too, and in HSE06 lies 0.07 eV above this one, which is too close to tell which is the ground state.", "In PBEsol on the mesh a level is partly filled, or a filled one lies above an empty one, so there the state isn't a gapped ground state at this spin.", "Spin lies in the d shell of Au. Except in high-spin d⁵ and octahedral d³, the missing orbital term can change its couplings by up to a factor of three, or even their sign."], "structure_in_HSE06": {"in_words": "One Au lies on a 4-fold site of Si, with 4 Si at 2.44 to 2.47 Å.", "atoms_as_element_x_y_z_spin": ["Au 0.00 0.00 0.00 0.34", "Si -1.37 1.35 -1.50 0.23", "Si 1.52 1.33 1.37 0.23", "Si -1.38 -1.46 1.39 0.28", "Si 1.45 -1.39 -1.43 0.06"]}, "spin_on_all_atoms_by_element": {"HSE06": {"Au": 0.34, "Si": 1.66}, "DD-PBE0": {"Au": 0.31, "Si": 1.69}, "r²SCAN": {"Au": 0.32, "Si": 1.68}, "PBEsol": {"Au": 0.28, "Si": 1.72}, "PBEsol on the mesh": {"Au": 0.3, "Si": 1.7}}, "isotopes": {"¹⁹⁷Au": {"I": "3/2", "γ/2π_MHz/T": 0.741, "Q_barn": 0.547, "natural_abundance_percent": 100.0, "tests_on_radicals": {"with pure d spin": {"all_electron_a_in_HSE06_MHz": -179, "VASP's_error_percent": {"HSE06": -9, "PBEsol": 14}}, "with s-like spin": {"all_electron_a_in_HSE06_MHz": 2786, "VASP's_error_percent": {"HSE06": 5, "r²SCAN": 8, "PBEsol": 12}}, "VASP's_error_in_b_in_HSE06_percent": 25}}, "²⁹Si": {"I": "1/2", "γ/2π_MHz/T": -8.465, "natural_abundance_percent": 4.6832, "tests_on_radicals": {"with s-like spin": {"all_electron_a_in_HSE06_MHz": -416, "VASP's_error_percent": {"HSE06": 1, "r²SCAN": -5, "PBEsol": 2}}, "with pure p spin": {"all_electron_a_in_HSE06_MHz": -145, "VASP's_error_percent": {"HSE06": 3, "r²SCAN": -15, "PBEsol": 8}}, "VASP's_error_in_b_in_HSE06_percent": -1}}}, "about_the_shells": "No symmetry was imposed on the runs. The approximate point group has those of the crystal's operations that keep the nearby atoms within 0.07 Å (0.2 Å in a flexible network, if its bonds match), and the main spins and their couplings within 15%, in HSE06 or on a mesh if one was run. Spins and tensors are averaged over it, since the supercell and its k-point often have less symmetry than the defect. Where they split like nuclei by more than that, the group found is too low. A shell is the nuclei of one element that lie about as far from the defect's middle and whose principal values match within about 5% of the largest, by symmetry or by chance. Its values are their mean, and its place, neighbours and axis are those of one of them. Only the defect's own atoms, those with the most spin and the most strongly coupled are given, and none that lies nearly as close to the defect's image in the next cell. The values are for one frozen structure, whose spin can be gathered on fewer atoms than ESR finds. A real centre that hops or tunnels between like distortions shows their average, and one on another of the host's sites may differ.", "shells": [{"nucleus": "¹⁹⁷Au", "count": 1, "role": "the defect's own and the one with the most spin in HSE06", "place_Å": "0.00 0.00 0.00", "neighbours": "4 Si at 2.44 to 2.47 Å", "spin_on_each_atom": {"HSE06": 0.34, "DD-PBE0": 0.314, "r²SCAN": 0.32, "PBEsol": 0.279, "PBEsol on the mesh": 0.304}, "spin_in_its_sphere_in_HSE06": {"s": -0.007, "p": 0.171, "d": 0.057}, "isotropic_a_MHz": {"HSE06": -41.9, "DD-PBE0": -30.1, "r²SCAN": -44.4, "PBEsol": -14.9, "PBEsol on the mesh": -17.0}, "core's_part_of_a_in_HSE06_MHz": -2.66, "axial_b_MHz": {"HSE06": -9.05, "DD-PBE0": -7.94, "r²SCAN": -8.03, "PBEsol": -6.75, "PBEsol on the mesh": -5.05}, "principal_values_in_HSE06_MHz": [-60.0, -33.8, -32.0], "axis_of_b_in_HSE06": "-0.47 0.75 0.47"}, {"nucleus": "²⁹Si", "count": 1, "place_Å": "-1.38 -1.46 1.39", "from_the_nearest_atom_with_the_most_spin_Å": 2.44, "neighbours": "3 Si at 2.34 to 2.35 Å and 1 Au at 2.44 Å", "spin_on_each_atom": {"HSE06": 0.282, "DD-PBE0": 0.253, "r²SCAN": 0.262, "PBEsol": 0.217, "PBEsol on the mesh": 0.203}, "spin_in_its_sphere_in_HSE06": {"s": 0.012, "p": 0.107, "d": 0.004}, "isotropic_a_MHz": {"HSE06": -43.3, "DD-PBE0": -36.6, "r²SCAN": -46.2, "PBEsol": -32.3, "PBEsol on the mesh": -32.7}, "axial_b_MHz": {"HSE06": -17.2, "DD-PBE0": -15.2, "r²SCAN": -15.8, "PBEsol": -12.6, "PBEsol on the mesh": -11.5}, "principal_values_in_HSE06_MHz": [-77.6, -26.9, -25.5], "axis_of_b_in_HSE06": "0.58 0.57 -0.58"}, {"nucleus": "²⁹Si", "count": 2, "place_Å": "1.52 1.33 1.37", "from_the_nearest_atom_with_the_most_spin_Å": 2.44, "neighbours": "3 Si at 2.33 to 2.38 Å and 1 Au at 2.44 Å", "spin_on_each_atom": {"HSE06": 0.23, "DD-PBE0": 0.204, "r²SCAN": 0.213, "PBEsol": 0.173, "PBEsol on the mesh": 0.183}, "spin_in_its_sphere_in_HSE06": {"s": 0.009, "p": 0.085, "d": 0.004}, "isotropic_a_MHz": {"HSE06": -32.1, "DD-PBE0": -26.9, "r²SCAN": -35.0, "PBEsol": -24.0, "PBEsol on the mesh": -28.6}, "axial_b_MHz": {"HSE06": -13.8, "DD-PBE0": -12.0, "r²SCAN": -12.7, "PBEsol": -9.8, "PBEsol on the mesh": -10.2}, "principal_values_in_HSE06_MHz": [-59.7, -18.8, -17.6], "axis_of_b_in_HSE06": "0.63 0.53 0.56"}, {"nucleus": "²⁹Si", "count": 2, "place_Å": "-4.06 -4.13 1.34", "from_the_nearest_atom_with_the_most_spin_Å": 5.94, "neighbours": "4 Si at 2.35 to 2.36 Å", "spin_on_each_atom": {"HSE06": 0.034, "DD-PBE0": 0.033, "r²SCAN": 0.034, "PBEsol": 0.032, "PBEsol on the mesh": 0.029}, "spin_in_its_sphere_in_HSE06": {"s": 0.002, "p": 0.014, "d": 0.001}, "isotropic_a_MHz": {"HSE06": -8.95, "DD-PBE0": -8.36, "r²SCAN": -10.9, "PBEsol": -8.58, "PBEsol on the mesh": -9.75}, "axial_b_MHz": {"HSE06": -2.41, "DD-PBE0": -2.32, "r²SCAN": -2.39, "PBEsol": -2.16, "PBEsol on the mesh": -1.78}, "principal_values_in_HSE06_MHz": [-13.8, -6.65, -6.44], "axis_of_b_in_HSE06": "0.62 0.60 -0.50"}, {"nucleus": "²⁹Si", "count": 3, "place_Å": "-4.06 -1.41 4.07", "from_the_nearest_atom_with_the_most_spin_Å": 5.91, "neighbours": "4 Si at 2.35 to 2.36 Å", "spin_on_each_atom": {"HSE06": 0.032, "DD-PBE0": 0.032, "r²SCAN": 0.032, "PBEsol": 0.031, "PBEsol on the mesh": 0.031}, "spin_in_its_sphere_in_HSE06": {"s": 0.002, "p": 0.013, "d": 0.001}, "isotropic_a_MHz": {"HSE06": -7.94, "DD-PBE0": -7.52, "r²SCAN": -9.84, "PBEsol": -8.02, "PBEsol on the mesh": -9.73}, "axial_b_MHz": {"HSE06": -2.31, "DD-PBE0": -2.27, "r²SCAN": -2.3, "PBEsol": -2.15, "PBEsol on the mesh": -1.97}, "principal_values_in_HSE06_MHz": [-12.6, -5.78, -5.47], "axis_of_b_in_HSE06": "0.60 0.52 -0.60"}, {"nucleus": "²⁹Si", "count": 2, "place_Å": "4.14 4.06 1.33", "from_the_nearest_atom_with_the_most_spin_Å": 5.95, "neighbours": "4 Si at 2.35 to 2.36 Å", "spin_on_each_atom": {"HSE06": 0.03, "DD-PBE0": 0.029, "r²SCAN": 0.03, "PBEsol": 0.028, "PBEsol on the mesh": 0.026}, "spin_in_its_sphere_in_HSE06": {"s": 0.002, "p": 0.013, "d": 0.001}, "isotropic_a_MHz": {"HSE06": -7.77, "DD-PBE0": -7.21, "r²SCAN": -9.53, "PBEsol": -7.47, "PBEsol on the mesh": -9.03}, "axial_b_MHz": {"HSE06": -2.09, "DD-PBE0": -1.99, "r²SCAN": -2.06, "PBEsol": -1.83, "PBEsol on the mesh": -1.64}, "principal_values_in_HSE06_MHz": [-11.9, -5.76, -5.61], "axis_of_b_in_HSE06": "0.64 0.60 0.48"}, {"nucleus": "²⁹Si", "count": 1, "place_Å": "2.78 0.00 -2.77", "from_the_nearest_atom_with_the_most_spin_Å": 3.92, "neighbours": "4 Si at 2.34 to 2.37 Å", "spin_on_each_atom": {"HSE06": 0.028, "DD-PBE0": 0.029, "r²SCAN": 0.028, "PBEsol": 0.03, "PBEsol on the mesh": 0.029}, "spin_in_its_sphere_in_HSE06": {"s": 0.001, "p": 0.011, "d": 0.001}, "isotropic_a_MHz": {"HSE06": -5.54, "DD-PBE0": -5.21, "r²SCAN": -7.01, "PBEsol": -5.22, "PBEsol on the mesh": -6.17}, "axial_b_MHz": {"HSE06": -1.99, "DD-PBE0": -1.97, "r²SCAN": -1.96, "PBEsol": -1.86, "PBEsol on the mesh": -1.67}, "principal_values_in_HSE06_MHz": [-9.52, -3.81, -3.28], "axis_of_b_in_HSE06": "0.61 0.50 -0.61"}, {"nucleus": "²⁹Si", "count": 2, "place_Å": "2.79 2.70 -0.04", "from_the_nearest_atom_with_the_most_spin_Å": 3.88, "neighbours": "4 Si at 2.34 to 2.36 Å", "spin_on_each_atom": {"HSE06": 0.037, "DD-PBE0": 0.037, "r²SCAN": 0.036, "PBEsol": 0.037, "PBEsol on the mesh": 0.034}, "spin_in_its_sphere_in_HSE06": {"s": 0.001, "p": 0.012, "d": 0.003}, "isotropic_a_MHz": {"HSE06": -4.7, "DD-PBE0": -4.56, "r²SCAN": -7.17, "PBEsol": -5.01, "PBEsol on the mesh": -6.12}, "axial_b_MHz": {"HSE06": -2.09, "DD-PBE0": -1.99, "r²SCAN": -2.0, "PBEsol": -1.81, "PBEsol on the mesh": -1.52}, "principal_values_in_HSE06_MHz": [-8.89, -2.77, -2.44], "axis_of_b_in_HSE06": "0.65 0.62 -0.44"}], "agreement_between_methods": {"about": "Each is against HSE06. The overlap is 1 − Σ|s − s′|/Σ(|s| + |s′|) over all atoms, and is 1 where their spins are the same. The counts and the mean are over the shells above that have a principal value of 5 MHz or more in HSE06, and the mean is of the changes' sizes, in the principal value whose axis lies nearest to that of HSE06's largest.", "DD-PBE0": {"overlap_of_the_atoms'_spins": 0.94, "shells_with_the_same_sign_of_a": "8 of 8", "same_strongest_shell": true, "mean_change_in_the_largest_principal_value_percent": 9}, "r²SCAN": {"overlap_of_the_atoms'_spins": 0.96, "shells_with_the_same_sign_of_a": "8 of 8", "same_strongest_shell": true, "mean_change_in_the_largest_principal_value_percent": 11}, "PBEsol": {"overlap_of_the_atoms'_spins": 0.88, "shells_with_the_same_sign_of_a": "8 of 8", "same_strongest_shell": true, "mean_change_in_the_largest_principal_value_percent": 16}}, "host_crystal": {"space_group": "Fd-3m", "primitive_cell_Å": ["0.0000 2.7221 -2.7221", "-2.7221 -2.7221 0.0000", "0.0000 2.7221 2.7221"], "supercell_matrix": [[-3, -6, -3], [-3, 0, 3], [-3, 0, -3]], "nearest_image_Å": 16.3}, "run_times": ["a rough start in PBEsol or PBEsol+U, an HSE06 relaxation, and the couplings in HSE06 and then in the three other methods, and in PBEsol on a mesh, in VASP (216 atoms): 4,737 s on 32 vCPUs (AMD EPYC).", "a rough start in PBEsol or PBEsol+U and an HSE06 relaxation of the other state, in VASP (216 atoms): 1,351 s on 32 vCPUs (Intel Xeon)."]}